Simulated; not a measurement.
{"material": "amorphous SiO₂/largely crystalline HfO₂ with an oxide layer of 75% Ga and 25% Ge", "family": "dipole layers between amorphous silica and largely crystalline hafnia", "design": {"dopant": "Ge", "codopant": "Ga", "share": 75}, "added_cations_1e14_per_cm2": {"Ga": 5.44, "Ge": 1.81}, "method": "Learned potentials made this structure. NEP89 quenched the two films, and PET-MAD relaxed them, and then, with every mass set to 25 u, melted the middle of the stack at 5000 K, held it at 3200 K for 4.5 ps, cooled it to 1400 K in 9 ps and then to 100 K, and relaxed it. r²SCAN at 500 eV (PAW, Γ point, dipole correction) then relaxed it for up to 12 steps, towards 0.12 eV/Å. Atoms tagged 0 stayed where the potentials put them, and those tagged 2 moved as one body. The undoped stacks' and crystalline oxides' values were calculated beforehand in the DFT code, with the same PAW files. A threshold shift is the vacuum step of a blank, which is the same stack with a layer of HfO₂, less this stack's.", "check_against_measurements": "This method missed its check: for six elements, differences between mean shifts were 0.32 V off, where 0.25 was allowed and predicting no change gives 0.44. That supports a large change's direction, and not its size. The other quantities are unchecked. No measured shift was compared for Ga. No measured shift was compared for Ge.", "limits": "There is no silicon channel, gate metal or fixed charge, and the layer was put at the interface by hand. The potentials have no explicit long-range electrostatics. PET-MAD's energies favour large dipoles more than r²SCAN's do, so it probably exaggerates differences between layers. The slab's free faces can set its gap. The melt's height is fixed by an assumed volume for each oxide, which the added thickness mostly repeats.", "note": "This is one small glass. Its step scatters from glass to glass by 0.6 to 1.2 V, depending on the layer, so only the mean of many is a prediction. A state's shares are as the DFT code divides it among the atoms, and another division would give other shares.", "zero_of_the_shifts": "The blank only adds HfO₂ to HfO₂, which should shift nothing, yet its vacuum step lies 0.26 ± 0.05 V from that of the stack with no layer, for an unknown cause. So the zero of these shifts is unsure by about that much, and those from the blank were mostly more negative than the measured ones.", "threshold_shift_of_all_cells_V": {"mean": 0.175, "standard_error": 0.072, "cells": 128, "mean_from_the_stack_with_no_layer": 0.44}, "r2SCAN": {"vacuum_step_hafnia_less_silica_eV": -1.447, "slab_gap_eV": 3.802, "highest_filled_state_shares": {"O": 0.95, "Si": 0.0, "Hf": 0.05, "Ga": 0.0, "Ge": 0.0}, "lowest_empty_state_shares": {"O": 0.54, "Si": 0.03, "Hf": 0.04, "Ga": 0.36, "Ge": 0.03}, "threshold_shift_V": -0.248, "largest_force_left_eV_per_angstrom": 0.91, "dopants": {"Ga": {"effective_coordination_number": 4.14, "oxygen_bond_angstrom": 1.871, "share_of_its_oxygens_on_Si": 0.21, "share_of_its_oxygens_on_Hf": 0.53}, "Ge": {"effective_coordination_number": 3.93, "oxygen_bond_angstrom": 1.755, "share_of_its_oxygens_on_Si": 0.25, "share_of_its_oxygens_on_Hf": 0.25}}, "Si_O_Si_bridges": 45, "oxygens_on_one_Si": 6, "O_O_bonds": 0}, "structure_from_the_learned_potentials": {"cell_angstrom": [10.5, 10.5, 29.0], "elements": "O O O O O Si Si O O O O O O O Si O O Si O O O Si Si Si Si O O Si O O O Si O Si O O O O O O O Si O O O Si O Si O O Si Si O O Si O Si O O Si Si O O O Si O Si O O Si O Si O O O O Hf Hf O Hf Hf O O O O O O O O Hf O O Hf Hf O Hf O Hf Hf O O O Hf O Hf Hf O Hf O Hf O O O O Hf O Hf Hf O Hf O Hf O Hf O O O O O O O O O O O O O O O Hf Hf Hf O O Ga Ge O O O O Ge Ga Ga Ga Ga Ga O O O O O O O O O", "tags": "000100001100000111100001011101001111100100100110101111101101001110011110211212212211111222212122211111211222112122121222111211122212112221212112111111111111111111111", "positions_angstrom": [[8.595, 2.858, 5.392], [7.49, 2.323, 7.702], [4.572, 2.184, 7.986], [4.863, 4.242, 12.042], [8.938, 7.068, 8.643], [7.246, 3.088, 6.293], [4.482, 1.883, 6.397], [7.182, 4.684, 6.575], [6.167, 2.117, 13.088], [4.489, 8.964, 10.483], [0.291, 10.341, 8.056], [3.583, 8.041, 5.94], [9.866, 8.601, 6.35], [5.073, 6.066, 6.504], [10.054, 2.414, 5.994], [10.123, 4.53, 11.832], [3.596, 5.372, 10.012], [4.088, 1.844, 9.606], [3.258, 0.81, 15.584], [5.875, 2.416, 5.713], [7.478, 7.368, 6.542], [3.532, 6.531, 6.544], [8.811, 2.454, 8.624], [6.173, 3.713, 12.813], [6.568, 6.095, 7.078], [8.74, 3.678, 9.664], [3.06, 0.622, 9.733], [4.4, 10.361, 14.946], [2.935, 6.519, 8.065], [3.227, 2.99, 10.374], [10.207, 0.818, 5.656], [3.209, 9.513, 6.528], [6.216, 4.618, 14.167], [0.554, 8.674, 11.385], [0.501, 9.42, 12.822], [3.862, 8.759, 14.82], [9.001, 1.137, 9.548], [2.65, 5.409, 5.73], [6.499, 6.269, 8.7], [5.243, 1.475, 10.736], [4.184, 0.282, 6.152], [2.167, 3.931, 6.271], [0.976, 5.489, 9.801], [8.343, 9.506, 8.169], [10.048, 2.59, 7.604], [7.648, 6.869, 9.678], [4.451, 0.338, 13.363], [9.527, 10.202, 9.066], [8.232, 5.944, 10.825], [0.786, 3.398, 5.568], [3.487, 4.34, 11.238], [4.898, 7.506, 14.38], [9.908, 9.283, 10.372], [1.931, 8.881, 10.553], [0.835, 5.532, 11.425], [2.064, 4.099, 7.906], [3.16, 9.514, 9.728], [3.835, 6.359, 14.996], [1.741, 9.798, 5.932], [8.689, 4.441, 11.08], [8.673, 8.107, 7.374], [3.147, 9.31, 8.13], [0.487, 7.075, 11.773], [7.591, 3.838, 12.065], [5.74, 8.634, 11.473], [3.262, 2.797, 5.866], [2.335, 5.307, 8.976], [6.906, 8.009, 10.548], [6.402, 10.032, 11.998], [5.538, 0.878, 12.258], [5.24, 7.726, 12.775], [0.245, 10.005, 6.466], [3.934, 2.755, 23.541], [7.762, 6.376, 19.701], [7.308, 4.553, 18.092], [1.492, 2.754, 23.602], [8.854, 0.938, 19.423], [2.642, 4.504, 23.176], [9.142, 8.003, 21.588], [0.994, 9.737, 18.147], [0.053, 6.253, 22.078], [9.183, 9.758, 23.538], [5.071, 6.232, 19.912], [2.19, 4.878, 12.088], [7.486, 1.045, 17.83], [4.999, 9.762, 19.882], [4.964, 1.07, 18.077], [9.182, 2.758, 23.54], [6.741, 2.756, 23.595], [2.641, 1.003, 23.175], [6.422, 1.006, 21.777], [10.126, 4.502, 17.859], [7.888, 4.505, 23.169], [3.632, 4.52, 19.449], [1.492, 9.752, 23.601], [0.055, 2.755, 22.072], [9.144, 1.012, 21.584], [1.088, 2.657, 18.314], [3.58, 0.922, 19.497], [7.714, 9.677, 19.452], [2.139, 4.439, 18.067], [10.237, 0.907, 17.973], [2.641, 8.002, 23.178], [5.081, 2.979, 19.826], [1.082, 6.217, 18.301], [5.303, 6.256, 22.068], [6.418, 4.506, 21.778], [7.888, 8.004, 23.17], [3.483, 3.576, 14.833], [6.349, 2.669, 18.218], [3.894, 1.006, 21.59], [10.351, 7.97, 18.026], [6.742, 6.256, 23.593], [3.935, 9.758, 23.547], [8.918, 8.041, 19.434], [3.893, 8.009, 21.591], [3.708, 8.008, 19.444], [7.891, 1.006, 23.167], [1.17, 1.004, 21.786], [0.057, 9.753, 22.071], [2.539, 6.31, 19.73], [8.829, 4.508, 19.494], [2.566, 2.713, 19.772], [5.304, 2.755, 22.069], [9.13, 8.121, 14.524], [10.288, 6.17, 19.915], [10.292, 2.792, 19.898], [1.168, 4.506, 21.79], [1.494, 6.253, 23.608], [3.937, 6.256, 23.544], [10.28, 9.738, 19.903], [6.742, 9.756, 23.596], [6.101, 3.266, 16.244], [2.441, 9.603, 19.598], [9.139, 4.511, 21.585], [3.89, 4.509, 21.588], [9.183, 6.255, 23.549], [7.807, 2.708, 19.704], [1.17, 8.0, 21.789], [6.167, 9.898, 17.933], [5.303, 9.756, 22.072], [6.289, 6.356, 18.284], [7.624, 7.919, 17.529], [6.419, 8.007, 21.779], [10.296, 1.937, 14.864], [10.357, 9.339, 14.473], [5.683, 10.178, 15.909], [9.577, 0.317, 14.966], [9.224, 3.43, 15.122], [6.221, 7.285, 15.238], [2.424, 2.256, 15.034], [7.504, 4.125, 15.434], [10.14, 4.875, 16.0], [2.331, 7.507, 15.78], [4.644, 4.57, 15.753], [7.975, 7.498, 15.724], [2.19, 0.949, 18.003], [1.065, 2.696, 16.184], [8.447, 5.69, 15.834], [1.02, 6.086, 16.108], [1.157, 9.01, 15.653], [1.272, 1.959, 13.761], [5.106, 8.058, 17.988], [4.72, 5.05, 17.609], [2.412, 7.836, 17.656]]}, "structure_after_r2SCAN": {"cell_angstrom": [10.5, 10.5, 29.0], "elements": "O O O O O Si Si O O O O O O O Si O O Si O O O Si Si Si Si O O Si O O O Si O Si O O O O O O O Si O O O Si O Si O O Si Si O O Si O Si O O Si Si O O O Si O Si O O Si O Si O O O O Hf Hf O Hf Hf O O O O O O O O Hf O O Hf Hf O Hf O Hf Hf O O O Hf O Hf Hf O Hf O Hf O O O O Hf O Hf Hf O Hf O Hf O Hf O O O O O O O O O O O O O O O Hf Hf Hf O O Ga Ge O O O O Ge Ga Ga Ga Ga Ga O O O O O O O O O", "tags": "000100001100000111100001011101001111100100100110101111101101001110011110211212212211111222212122211111211222112122121222111211122212112221212112111111111111111111111", "positions_angstrom": [[8.595, 2.858, 5.392], [7.49, 2.323, 7.702], [4.572, 2.184, 7.986], [5.016, 4.281, 11.796], [8.938, 7.068, 8.643], [7.246, 3.088, 6.293], [4.482, 1.883, 6.397], [7.182, 4.684, 6.575], [6.073, 2.162, 13.002], [4.633, 9.017, 10.352], [0.291, 10.341, 8.056], [3.583, 8.041, 5.94], [9.866, 8.601, 6.35], [5.073, 6.066, 6.504], [10.054, 2.414, 5.994], [10.172, 4.583, 11.816], [3.61, 5.347, 9.967], [4.085, 1.868, 9.57], [3.003, 0.762, 15.03], [5.875, 2.416, 5.713], [7.478, 7.368, 6.542], [3.532, 6.531, 6.544], [8.811, 2.454, 8.624], [6.278, 3.732, 12.628], [6.568, 6.095, 7.078], [8.858, 3.745, 9.575], [3.087, 0.625, 9.761], [4.22, 10.383, 14.463], [2.935, 6.519, 8.065], [3.218, 2.968, 10.406], [10.207, 0.818, 5.656], [3.209, 9.513, 6.528], [6.382, 4.884, 13.77], [0.635, 8.696, 11.307], [0.62, 9.572, 12.666], [3.61, 8.71, 14.434], [8.995, 1.139, 9.555], [2.65, 5.409, 5.73], [6.499, 6.269, 8.7], [5.36, 1.546, 10.545], [4.184, 0.282, 6.152], [2.167, 3.931, 6.271], [0.989, 5.557, 9.8], [8.343, 9.506, 8.169], [10.048, 2.59, 7.604], [7.667, 6.846, 9.667], [4.341, 0.291, 12.883], [9.527, 10.202, 9.066], [8.176, 5.903, 10.843], [0.786, 3.398, 5.568], [3.54, 4.338, 11.21], [4.806, 7.449, 14.106], [9.964, 9.256, 10.323], [2.049, 8.794, 10.526], [0.892, 5.584, 11.421], [2.064, 4.099, 7.906], [3.232, 9.527, 9.71], [3.934, 6.142, 14.35], [1.741, 9.798, 5.932], [8.76, 4.429, 11.024], [8.673, 8.107, 7.374], [3.147, 9.31, 8.13], [0.527, 7.122, 11.807], [7.719, 3.601, 11.902], [5.888, 8.755, 11.346], [3.262, 2.797, 5.866], [2.335, 5.307, 8.976], [7.062, 8.098, 10.474], [6.547, 10.157, 11.855], [5.597, 0.952, 12.053], [5.399, 7.878, 12.648], [0.245, 10.005, 6.466], [3.806, 3.196, 22.897], [7.612, 6.748, 18.937], [7.35, 4.962, 17.189], [1.364, 3.195, 22.958], [8.72, 1.402, 18.8], [2.514, 4.945, 22.532], [9.014, 8.444, 20.943], [0.838, 10.23, 17.585], [-0.075, 6.694, 21.433], [9.055, 10.2, 22.893], [4.946, 6.63, 19.244], [2.256, 4.936, 12.058], [7.342, 1.419, 17.259], [4.886, 10.2, 19.262], [4.824, 1.461, 17.412], [9.054, 3.199, 22.896], [6.613, 3.197, 22.95], [2.513, 1.444, 22.531], [6.294, 1.447, 21.132], [10.09, 5.032, 17.175], [7.76, 4.946, 22.524], [3.529, 4.945, 18.813], [1.364, 10.193, 22.956], [-0.073, 3.196, 21.427], [9.016, 1.453, 20.94], [0.988, 3.133, 17.65], [3.464, 1.393, 18.867], [7.583, 10.127, 18.948], [2.053, 4.923, 17.414], [10.087, 1.389, 17.336], [2.513, 8.443, 22.533], [4.924, 3.334, 19.228], [0.979, 6.684, 17.717], [5.175, 6.697, 21.423], [6.289, 4.947, 21.133], [7.76, 8.446, 22.525], [3.683, 3.407, 14.218], [6.186, 3.043, 17.602], [3.766, 1.447, 20.946], [10.197, 8.393, 17.458], [6.613, 6.697, 22.949], [3.806, 10.199, 22.903], [8.749, 8.47, 18.821], [3.765, 8.451, 20.946], [3.55, 8.472, 18.854], [7.763, 1.447, 22.523], [1.042, 1.446, 21.142], [-0.071, 10.194, 21.426], [2.415, 6.755, 19.116], [8.75, 4.956, 18.799], [2.422, 3.175, 19.124], [5.176, 3.196, 21.424], [8.749, 8.814, 13.974], [10.157, 6.591, 19.294], [10.166, 3.272, 19.229], [1.04, 4.947, 21.146], [1.366, 6.694, 22.964], [3.809, 6.697, 22.9], [10.126, 10.208, 19.278], [6.614, 10.197, 22.951], [6.082, 3.441, 15.653], [2.324, 10.092, 19.035], [9.011, 4.952, 20.941], [3.762, 4.95, 20.943], [9.055, 6.696, 22.904], [7.677, 3.211, 19.027], [1.042, 8.441, 21.144], [6.061, 10.268, 17.424], [5.175, 10.197, 21.427], [6.09, 6.757, 17.541], [7.491, 8.494, 16.998], [6.291, 8.448, 21.134], [10.246, 2.524, 14.212], [10.025, 9.975, 14.015], [5.527, 10.249, 15.359], [9.274, 1.014, 14.187], [9.247, 4.002, 14.636], [6.025, 7.363, 15.199], [2.39, 2.329, 14.449], [7.536, 4.612, 15.229], [10.109, 5.518, 15.325], [1.902, 8.334, 15.278], [4.662, 4.659, 15.105], [7.788, 8.006, 15.22], [2.056, 1.404, 17.408], [1.104, 3.032, 15.537], [8.472, 6.303, 15.186], [1.001, 6.701, 15.441], [0.721, 9.732, 15.343], [1.229, 2.162, 13.156], [4.944, 8.453, 17.425], [4.717, 5.189, 17.052], [2.228, 8.394, 17.113]]}, "run_times": ["melt and quench of 2 cells with the learned potential PET-MAD, 64 runs (165 atoms): 2,608 to 5,691 s each on 4 vCPUs (AMD EPYC, Intel Xeon).", "r²SCAN relaxation, 128 runs (165 atoms): 103 to 816 s each on 16 vCPUs (AMD EPYC, Intel Xeon).", "HSE06 single point, 4 runs (165 atoms): 396 to 759 s each on 16 vCPUs (AMD EPYC)."]}